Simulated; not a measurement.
{"formula": "Mn2Ti3S8", "space_group": "C2/m", "property": "orbital make-up of the electronic states", "method": {"name": "r²SCAN, with Löwdin's projections of the states", "program": "our DFT code", "known_error": "In our tests on 61 crystals, our DFT code and VASP agreed within 0.05 eV on a centre and 1 point on a share nine times in ten, but another choice of orbitals often changes a share by 10 to 60% of itself, and typically moves a centre by 0.1 eV, or by 0.3 for an early metal's d and 0.7 for a metal's p."}, "notes": ["Our DFT code projects the states on free atoms' orbitals, made orthogonal by Löwdin's method, and our own script averages over energy, so counts and shares are approximate.", "A shell's centre is the mean energy of the middle 80% of its filled states, over all its element's atoms, and its marks are the means around their 10% and 90% points. Its count includes its share of the bonds, so a formally empty shell has one too.", "Energies are from the valence-band top, and states are counted down to −12 eV, or −17 for Ti 3d and S 3p. A shell may have gaps between its marks, so its centre is a mean and needn't be a level. Weight in a distant band can pull a mark far out, and the centre too.", "The shares of the highest filled and the lowest empty state are means over any states that are degenerate with them. Those within 0.3 eV can differ, since a flatter band nearby can outweigh that state.", "The rest of the states lies in shells that aren't named, such as most elements' outer s, or in no orbital, as between the atoms. Most metals' empty p shells aren't projected on, so their neighbours' counts and shares take in part of that weight.", "The remaining notes are on the crystal's structure and ground state.", "r²SCAN can choose the wrong magnetic order, or give one to a crystal that really has none."], "caution": "The crystal's structure or ground state is in some doubt; see the notes after the results.", "values": {"filled_shells": {"Mn 3d": {"electrons_per_atom": 5.3, "centre_eV": -3.19, "lower_mark_eV": -4.8, "upper_mark_eV": -1.2}, "Ti 3d": {"electrons_per_atom": 2.6, "centre_eV": -3.38, "lower_mark_eV": null, "upper_mark_eV": -1.2}, "S 3p": {"electrons_per_atom": 4.7, "centre_eV": -3.31, "lower_mark_eV": -5.2, "upper_mark_eV": -1.3}}, "shares_within_0.3_eV_of_the_valence_band_top_percent": {"S 3p": 50, "Ti 3d": 25, "Mn 3d": 22, "the rest": 3}, "shares_within_0.3_eV_of_the_conduction_band_bottom_percent": {"Ti 3d": 78, "S 3p": 12, "Mn 3d": 5, "the rest": 6}, "shares_of_the_highest_filled_state_percent": {"S 3p": 47, "Ti 3d": 33, "Mn 3d": 18, "the rest": 2}, "shares_of_the_lowest_empty_state_percent": {"Ti 3d": 86, "S 3p": 6, "Mn 3d": 2, "the rest": 6}}, "structure": {"cell": {"a": 11.615, "b": 7.004, "c": 6.104, "beta": 93.97}, "sites": [["Mn", "4i", 0.2757, 0, 0.9514], ["Ti", "2a", 0, 0, 0], ["Ti", "4h", 0, 0.2544, 0.5], ["S", "4i", 0.117, 0, 0.3425], ["S", "4i", 0.3835, 0, 0.631], ["S", "8j", 0.1235, 0.2396, 0.8445]], "relaxed_in": "r²SCAN", "starting_structure": "a calculated one from the Alexandria database"}, "ground_state": {"method": "r²SCAN", "program": "our DFT code", "energy_above_hull_meV_per_atom": 39, "magnetic_order": "antiferromagnetic"}, "notes_on_the_results": {"notes": ["Part of Ti 3d lies far down, among the s bands, which pull its lower mark down to −8.2 eV, so that isn't given as a value.", "The remaining notes are on the crystal's structure and ground state.", "Calculated moments can open a gap as narrow as this crystal's in one that is really a metal, as r²SCAN's do in TaSe₂, though a real gap may also be wider."]}, "run_times": {"this_property": ["Our DFT code, r²SCAN single point with density of states (26 atoms, 60 k-points, 360-point k-mesh for the density of states, spin-polarised): 80 s on 16 vCPUs (AMD EPYC)."]}}